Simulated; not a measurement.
{"property": "core-level binding energies and their shifts (XPS)", "surface": "zinc-blende ZnS(110), with one H₂S for each top Zn, a third of them split into SH and H", "species": "HfCl4 (hafnium tetrachloride), after a reaction on the surface. It has become Cl4H2HfS (with H2S from the slab, bonded to the surface's S and Zn). Within the slab 1 S–Zn bond opened.", "structure_from": "r²SCAN+rVV10 in our DFT code relaxed it, after a search with a learned potential. That search was for the whole adsorbate and met this product on the way, so other products may lie lower, and the barrier to it wasn't calculated. In that functional it lies at -1.22 eV from the clean slab and the free adsorbate.", "series": ["Core levels of the products of the adsorption of the compounds MCl4 on zinc-blende ZnS(110), with one H₂S for each top Zn, a third of them split into SH and H, changing the central atom M"], "slab": "The slab was cut from the bulk crystal, with 5 atomic layers and a bare, relaxed back. The lowest 2 are held. The top's arrangement is the lowest in DFT of several that annealing with the learned potential PET-MAD-S proposed. Here its cell has 30 Zn, 36 S, 12 H, Hf and 4 Cl in all, on 1.22 nm², which makes 0.82 of the added species per nm². Its whole H₂S molecules would probably leave at the temperatures of deposition. The clean face is metastable, as a rearranged form of a slab of 78 atoms lies about 0.1 eV lower in r²SCAN+rVV10.", "definition": "A binding energy is the energy that takes one electron out of that atom's core shell, with the other electrons relaxed and the nuclei held, as in the main line of an X-ray photoelectron spectrum (XPS). It counts from the clean face's vacuum level, with the substrate's own lines held where they are on the clean face, as spectra are aligned in practice. A measured spectrum counts from the sample's Fermi level, and so lies several eV lower, so it's the distances between the lines here, the substrate's included, that compare with one. A shift is this line less the other, so that a positive one is a higher binding energy. Its initial-state part is the change in the depth of the shell's Kohn–Sham level without a hole, and its final-state part is the rest, which is negative where the hole is better screened. Satellites, multiplets and vibrations are left out.", "method": "Plane-wave PAW DFT in VASP 6.6.1, in r²SCAN, HSE06 and PBEsol, all on that one structure, with a cutoff of 450 eV, real-space projectors, Gaussian smearing of 0.05 eV, a shifted 2×2 mesh, and the Coulomb kernel cut off across the vacuum. The PAW files are Zn, S_GW, H, Hf_sv_GW and Cl_GW. Each energy is the difference of two self-consistent total energies, with and without the hole (ΔSCF). The hole is spherical and has no spin, and the rest of the core is frozen. The runs have no spin. The electron leaves the slab. Our own classical correction turns the thin slab, with a hole in every cell, into a thick solid with one hole. It treats the hole as a charge in a layered dielectric (after Komsa and Pasquarello, Phys. Rev. Lett. 110, 095505, 2013), whose permittivity is the slab's own answer to a field in r²SCAN. With a hole the bands' fillings are held, with few or no empty bands, so VASP's warnings of too few bands and of their order are expected. The energy is minimised until a step gains under 3 meV, or for at most 16 steps (twice, if those still gain over 30), in PBEsol from the ground state's orbitals, and then in each other functional from the last one's. That aims at the state which grows out of the ground state, though where the hole pulls an empty level down, electrons can drift into it. HSE06 took one point of that mesh, plus r²SCAN's change from there to the whole mesh. Charges are Bader's, from critic2, and count the hole's own. They're only a rough guide to a shift, since a hole makes its atom's basin swell, and the border between two atoms of one element moves easily. So a species' gain of Bader electrons overstates what the hole draws from the slab, most of all where its atom is bonded to the surface. A bond here is a distance within about 0.4 Å of the sum of two covalent radii.", "scale": "The calculation gives only differences, so each functional is made to match one measured line of each element, which no shift depends on: Hf 4f7/2 at 14.2 eV from the Fermi level in hafnium (as given by the X-Ray Data Booklet), with HSE06 made to match r²SCAN on HfCl4 gas instead; Cl 2p3/2 at 207.39 eV in HCl gas (as given by Beach, 1985); Zn 2p3/2 at 1021.8 eV from the Fermi level in zinc (as given by the X-Ray Data Booklet), with HSE06 made to match r²SCAN on ZnMe2 gas instead; S 2p3/2 at 170.2 eV in H2S gas (as given by Jolly, 1980). ", "known_errors": "Our lab check was on bare and ended faces of Si, Ge, diamond and SiC, small organic molecules on Si and Ge, and bare III–V faces. r²SCAN missed 31 measured shifts between two lines of one element in one sample by 0.12 eV on average, or 25% of their mean size (HSE06 by 0.12 eV and PBEsol by 0.14 eV), and by 0.6 at most, and had the right sign in 24 of the 25 of 0.2 eV or more. It missed 6 distances between lines of unlike elements by 0.17 eV on average, or 0.06% (HSE06 by 0.16 eV and PBEsol by 0.24 eV), and by 0.3 at most. In a change of those from one species or surface to another it missed by 0.23 eV, or 25% of the changes' mean size. That met our own marks. It had no case like this one, with such a species on this sort of substrate, so these values' errors may be larger. A transition metal's own line in a compound is less sure: r²SCAN missed 6 measured shifts of Ti, Cr, Fe and Co between gases by 0.45 eV on average, or 18% (HSE06 by 0.30 eV). The scale of Hf and Zn is set in a metallic crystal, and carries over to other materials less well. On such scales r²SCAN's binding energies of gases were off from measurements by -0.1 to +0.1 eV for Sn, -1.2 to -0.3 eV for Ti, -1.1 to -0.3 eV for Cr, +0.3 to +0.4 eV for Fe and +0.2 to +0.9 eV for Co (at most 0.3%), and no other element was tested. A distance between such a line and another element's has that error too, and shifts between like compounds should be surer. On the molecules by which we chose the PAW files, r²SCAN's shifts differed on average from those of all-electron PySCF, whose whole core relaxes, by 0.04 eV for Hf (2%; 3 molecules; 0.25 eV in the final-state part alone), 0.09 eV for Cl (3%; 7 molecules; 0.03 eV in the final-state part alone), 0.14 eV for Zn (6%; 3 molecules; 0.29 eV in the final-state part alone) and 0.29 eV for S (6%; 6 molecules; 0.05 eV in the final-state part alone). In tests on a few insulators and semiconductors, a line moved by 0.03 eV on average and 0.16 at most with the holes twice as far apart, at the same coverage (21 holes, in PBEsol); by 0.03 eV on average and 0.10 at most with a thicker slab (9 holes, in PBEsol); by 0.01 eV on average and 0.08 at most with a finer k-mesh (15 holes, in PBEsol); by 0.03 eV on average and 0.13 at most with a cutoff of 600 eV and exact projectors (9 holes, in r²SCAN). Between our thin slabs of one compound, the distance of the substrate's own lines from each other varies by up to about 0.4 eV (0.7 in SrTiO₃). No shift of a surface species from a free molecule was checked against measurements, and such a one also has the error of the face's vacuum level. The lines are for this coverage, and include the field of the species in the other cells. In three PBEsol tests outside metals, a quarter of the coverage moved a line by 0.14 to 0.37 eV, or 14 to 27% of the species' change to the vacuum level. A line also depends on its structure: bonds 0.02 Å shorter moved one molecule's Hf 4f by 0.22 eV.", "substrate": {"about": "Its own lines are of a hole on one atom near the clean slab's middle, which is only 6 Å under its outermost atoms, moved by their initial-state shifts to the mean of that element's atoms there.", "binding_energy_eV": {"Zn 2p3/2": {"r²SCAN": 1026.57, "HSE06": 1026.63, "PBEsol": 1026.46}, "S 2p3/2": {"r²SCAN": 166.37, "HSE06": 166.36, "PBEsol": 166.47}}, "electronic_permittivity_in_the_slab's_middle_in_r²SCAN": 5.5, "change_of_the_vacuum_level_from_the_clean_face's_in_r²SCAN_eV": 0.75}, "lines": [{"line": "Hf 4f7/2", "atom": "Hf1", "which_is": "Hf in Cl4Hf, bonded to 4 Cl, and to 2 S of the surface", "atoms_like_it_with_itself": 1, "bond_lengths_ang": {"Cl": [2.34, 2.35, 2.37, 2.54], "surface S": [2.71, 2.73]}, "height_over_the_clean_face's_outermost_heavy_atom_ang": 1.8, "doubt": "Its energy was slow to settle, probably as electrons drifted into a level that the hole pulls down. So every functional's value may include some or all of that transfer, and a measured line may be split, or lie higher. ", "binding_energy_eV": {"r²SCAN": 22.14, "HSE06": 22.16, "PBEsol": 21.68}, "shifts": [{"from": "free HfCl4's Hf bonded to 4 Cl", "eV": {"r²SCAN": -2.13, "HSE06": -2.11, "PBEsol": -2.21}, "initial-state_part_in_r²SCAN_eV": -0.66, "final-state_part_in_r²SCAN_eV": -1.47}], "in_r²SCAN": {"bader_charge_without_and_with_the_hole_e": [2.35, 2.3], "species'_gain_of_bader_electrons_with_the_hole": 0.38, "correction_for_the_hole's_images_already_included_eV": 3.02}}, {"line": "Cl 2p3/2", "atom": "Cl2", "which_is": "Cl in Cl4Hf, bonded to Hf, and to Zn of the surface", "atoms_like_it_with_itself": 1, "bond_lengths_ang": {"Hf": [2.54], "surface Zn": [2.44]}, "height_over_the_clean_face's_outermost_heavy_atom_ang": -0.2, "binding_energy_eV": {"r²SCAN": 203.62, "HSE06": 203.61, "PBEsol": 203.58}, "shifts": [{"from": "free HfCl4's Cl bonded to Hf", "eV": {"r²SCAN": -2.51, "HSE06": -2.54, "PBEsol": -2.56}, "initial-state_part_in_r²SCAN_eV": -0.86, "final-state_part_in_r²SCAN_eV": -1.65}], "in_r²SCAN": {"bader_charge_without_and_with_the_hole_e": [-0.68, 0.0], "species'_gain_of_bader_electrons_with_the_hole": 0.2, "correction_for_the_hole's_images_already_included_eV": 2.81}}, {"line": "Cl 2p3/2", "atom": "Cl3", "which_is": "Cl in Cl4Hf, bonded to Hf", "atoms_like_it_with_itself": 2, "bond_lengths_ang": {"Hf": [2.34]}, "height_over_the_clean_face's_outermost_heavy_atom_ang": 3.1, "binding_energy_eV": {"r²SCAN": 203.6, "HSE06": 203.61, "PBEsol": 203.6}, "shifts": [{"from": "free HfCl4's Cl bonded to Hf", "eV": {"r²SCAN": -2.53, "HSE06": -2.54, "PBEsol": -2.54}, "initial-state_part_in_r²SCAN_eV": -1.31, "final-state_part_in_r²SCAN_eV": -1.22}], "in_r²SCAN": {"bader_charge_without_and_with_the_hole_e": [-0.59, 0.1], "species'_gain_of_bader_electrons_with_the_hole": 0.2, "correction_for_the_hole's_images_already_included_eV": 3.18}}, {"line": "Cl 2p3/2", "atom": "Cl4", "which_is": "Cl in Cl4Hf, bonded to Hf", "atoms_like_it_with_itself": 1, "bond_lengths_ang": {"Hf": [2.37]}, "height_over_the_clean_face's_outermost_heavy_atom_ang": 1.5, "binding_energy_eV": {"r²SCAN": 203.87, "HSE06": 203.87, "PBEsol": 203.86}, "shifts": [{"from": "free HfCl4's Cl bonded to Hf", "eV": {"r²SCAN": -2.25, "HSE06": -2.28, "PBEsol": -2.28}, "initial-state_part_in_r²SCAN_eV": -0.9, "final-state_part_in_r²SCAN_eV": -1.35}], "in_r²SCAN": {"bader_charge_without_and_with_the_hole_e": [-0.64, 0.05], "species'_gain_of_bader_electrons_with_the_hole": 0.18, "correction_for_the_hole's_images_already_included_eV": 2.99}}, {"line": "Zn 2p3/2", "atom": "Zn5", "which_is": "surface Zn bonded to 3 S, and to Cl of the species", "atoms_like_it_with_itself": 1, "bond_lengths_ang": {"S": [2.28, 2.29, 2.33], "species Cl": [2.44]}, "height_over_the_clean_face's_outermost_heavy_atom_ang": -2.1, "binding_energy_eV": {"r²SCAN": 1026.62, "HSE06": 1026.68, "PBEsol": 1026.5}, "shifts": [{"from": "the substrate's own line", "eV": {"r²SCAN": 0.05, "HSE06": 0.05, "PBEsol": 0.04}, "initial-state_part_in_r²SCAN_eV": -0.15, "final-state_part_in_r²SCAN_eV": 0.2}], "in_r²SCAN": {"bader_charge_without_and_with_the_hole_e": [0.97, 1.46], "correction_for_the_hole's_images_already_included_eV": 2.61}}, {"line": "S 2p3/2", "atom": "S6", "which_is": "surface S bonded to H and Zn, and to Hf of the species", "atoms_like_it_with_itself": 1, "bond_lengths_ang": {"H": [1.35], "Zn": [2.32], "species Hf": [2.71]}, "hydrogen_bonds": ["donated to S, 2.70 Å from the H", "accepted from S, 2.66 Å from the H"], "height_over_the_clean_face's_outermost_heavy_atom_ang": 0.0, "binding_energy_eV": {"r²SCAN": 167.13, "HSE06": 167.16, "PBEsol": 167.12}, "shifts": [{"from": "the substrate's own line", "eV": {"r²SCAN": 0.76, "HSE06": 0.8, "PBEsol": 0.64}, "initial-state_part_in_r²SCAN_eV": 0.12, "final-state_part_in_r²SCAN_eV": 0.64}], "in_r²SCAN": {"bader_charge_without_and_with_the_hole_e": [-0.58, -0.4], "correction_for_the_hole's_images_already_included_eV": 2.78}}, {"line": "S 2p3/2", "atom": "S7", "which_is": "surface S bonded to 2 H, and to Hf of the species", "atoms_like_it_with_itself": 1, "bond_lengths_ang": {"H": [1.34, 1.38], "species Hf": [2.73]}, "hydrogen_bonds": ["donated to S, 2.21 Å from the H"], "height_over_the_clean_face's_outermost_heavy_atom_ang": 1.6, "binding_energy_eV": {"r²SCAN": 168.67, "HSE06": 168.74, "PBEsol": 168.56}, "shifts": [{"from": "the substrate's own line", "eV": {"r²SCAN": 2.3, "HSE06": 2.38, "PBEsol": 2.09}, "initial-state_part_in_r²SCAN_eV": 1.19, "final-state_part_in_r²SCAN_eV": 1.11}], "in_r²SCAN": {"bader_charge_without_and_with_the_hole_e": [-0.13, -0.17], "correction_for_the_hole's_images_already_included_eV": 2.91}}], "agreement_of_the_functionals": {"shifts_whose_sign_they_agree_on": 6, "shifts_whose_sign_they_disagree_on": 0, "other_shifts_within_0.1_eV_of_zero_in_one_or_more": 1, "their_mean_span": "0.09 eV, or 5% of the shifts' mean size"}, "clean_face's_top_atoms'_binding_energies_in_r²SCAN_eV": ["S bonded to 2 H and Zn, 0.1 Å deep: 168.48", "Zn bonded to 4 S, 2.0 Å deep: 1026.65", "S bonded to H and Zn, 0.0 Å deep: 166.49", "S bonded to H and 3 Zn, 2.2 Å deep: 167.68", "S bonded to 3 Zn, 1.9 Å deep: 166.10", "S bonded to 4 Zn, 3.8 Å deep: 166.49", "Zn bonded to 4 S, 3.9 Å deep: 1026.50"], "structure": {"about": "In Å, with z along the outward normal. The atoms with lines are numbered, and the rest of the species and the slab's nearest atoms follow.", "cell_ang": [[11.391, 0.0, 0.0], [0.0, 10.739, 0.0], [0.0, 0.0, 24.0]], "atoms": ["Hf1 0.00 0.00 0.00", "Cl2 -1.56 -0.19 -2.00", "Cl3 -1.90 0.01 1.35", "Cl4 0.38 2.32 -0.30", "Zn5 -1.79 -1.69 -3.91", "S6 2.03 -0.44 -1.75", "S7 -0.10 -2.73 -0.16", "Cl 1.54 -0.43 1.72", "H 1.21 -3.03 -0.01", "H 2.39 0.80 -2.16", "H -0.06 -2.95 -1.52", "S 0.07 -2.99 -3.73", "S -3.71 -2.93 -3.66", "Zn 1.77 -1.49 -3.81", "S -1.83 -0.18 -5.67", "H 4.66 -0.65 -1.41", "H -1.59 3.96 -1.07", "H 0.03 1.83 -2.92", "H 2.34 4.41 -1.00", "H -0.30 5.19 -1.90", "H 5.13 0.91 -2.46", "Zn -3.73 -4.13 -5.64"]}, "run_times": ["the ground state of a slab in VASP, in PBEsol and then r²SCAN, with its answer to a field (83 atoms): 909 s on 16 vCPUs (AMD EPYC).", "the ground state of a slab in VASP, in PBEsol and then r²SCAN and then HSE06 (83 atoms): 1,510 s on 16 vCPUs (Intel Xeon).", "a core hole of a slab in VASP, in PBEsol and then r²SCAN, 7 runs (83 atoms): 355 to 739 s each on 16 vCPUs (AMD EPYC, Intel Xeon).", "a core hole of a slab in VASP, in PBEsol and then r²SCAN and then HSE06, 7 runs (83 atoms): 1,003 to 1,921 s each on 16 vCPUs (AMD EPYC, Intel Xeon)."]}